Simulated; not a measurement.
{"formula": "Mg8PdAu2", "space_group": "C2/m", "property": "plasma frequency and Fermi velocity", "method": {"name": "r²SCAN", "program": "The DFT code and BoltzTraP2 26.3.1", "known_error": "In our tests on 28 metals, its plasma frequencies missed the measured ones by 13% in the median and were mostly too high, most of all in the magnets Fe and FeSn, at 1.7 and 2.6 times the measured."}, "notes": ["BoltzTraP2 interpolated the bands from 2071 irreducible k-points. The sums over the Fermi surface are at 300 K, without spin–orbit coupling. The plasma frequency is Drude's, unscreened. All electrons are taken to have one mean free path λ, which isn't calculated. Correlations that make electrons heavier are left out."], "structure": {"cell": {"a": 15.324, "b": 4.591, "c": 6.513, "beta": 112.14}, "sites": [["Mg", "4i", 0.1026, 0, 0.4387], ["Mg", "4i", 0.164, 0, 0.9358], ["Mg", "4i", 0.3109, 0, 0.7325], ["Mg", "4i", 0.4782, 0, 0.2205], ["Pd", "2a", 0, 0, 0], ["Au", "4i", 0.3193, 0, 0.3197]], "relaxed_in": "r²SCAN", "starting_structure": "a calculated one from the Alexandria database"}, "values": {"plasma_frequency_eV": 6.07, "rms_fermi_velocity_1e5_m_per_s": 9.24, "resistivity_times_mean_free_path_1e-16_ohm_m2": 13.0, "lowest_plasma_frequency_eV": 5.32, "highest_plasma_frequency_eV": 6.44, "resistivity_times_mean_free_path_along_best_axis_1e-16_ohm_m2": 11.5, "resistivity_times_mean_free_path_along_worst_axis_1e-16_ohm_m2": 16.3}, "ground_state": {"method": "r²SCAN", "program": "dft", "energy_above_hull_meV_per_atom": 32, "magnetic_order": "none"}, "notes_on_the_results": {"notes": ["The plasma frequency is 6.44 eV along b, 6.38 at 10° from the normal to the ab plane and 5.32 at 10° from a, with a root mean square of 6.07. On their own k-mesh, these sums have 0.32 states per eV and atom at the Fermi level.", "The resistivity times λ is 11.5 × 10⁻¹⁶ Ω m² along b, 12.0 at 5° from c and 16.3 at 5° from the normal to the bc plane, with a harmonic mean of 13.0."]}, "run_times": {"this_property": ["r²SCAN single point with band energies, 8 runs (11 atoms, 243 k-points): from 12 s (bands at 102 k-points) to 32 s (bands at 1,035 k-points) on 16 vCPUs (AMD EPYC), summing to 2.6 min.", "BoltzTraP2, band interpolation and Boltzmann transport, 4 runs (11 atoms, 7 bands): from 15 s (296 irreducible k-points) to 37 s (2,071 irreducible k-points) on 4 vCPUs (AMD EPYC), summing to 86 s.", "Together these used 47 vCPU-minutes."]}}